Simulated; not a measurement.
{"material": "amorphous Si₀.₈Ta₀.₂O₂.₁ on GaSb", "family": "amorphous insulators on silicon, germanium and other cubic channels", "design": {"channel": "GaSb", "host": "Si", "guest": "Ta", "share": 0.2, "nitrogen": 0}, "what": "one periodic stack of amorphous Si₀.₈Ta₀.₂O₂.₁ and GaSb(001), with two interfaces", "formula": "Ga48Ta10O117Sb40Si40", "method": "A stack is periodic, with two abrupt interfaces on GaSb(001), and has no native oxide, interlayer, hydrogen or fixed charge. Both of the channel's faces end in Ga. The insulator has just enough extra anions to take the electrons of the faces' cut bonds. The insulator was melted and quenched between the faces by the learned potential PET-MAD, with every mass set to 25 u, under restraints that keep the channel whole, its back bonds free of anions, the anions apart and the film unpolarised. Then r²SCAN relaxed it for up to about eight steps at one k-point, with the channel's inner planes held, and lined up the two sides by the potentials at their atoms. The insulator's edges are medians over 6 cells of the glass alone, which PET-MAD quenched and r²SCAN relaxed. They are from PBE0 with 1/ε∞ of exact exchange, in one snapshot of PET-MAD's zero-point and 300 K vibrations. The channel's edges are HSE06's at r²SCAN's lattice, with the valence edge raised as spin–orbit coupling raises r²SCAN's. The code is our DFT code, but for the channel's lattice and spin–orbit shift and the glass's ε∞, which are VASP's.", "check_against_measurements": {"summary": "This method failed its check, against internal photoemission from one group on 12 channels and photoemission from seven groups on silicon. Between channels, a change in the insulator's conduction edge over the channel's valence edge was 0.68 eV off (root mean square), where 0.5 was allowed and predicting no change gives 0.70. A change of insulator was 0.69 eV off for electrons, against 0.64, and 0.87 for holes, against 0.92. Without silica, both were about twice as far off as predicting no change. Against internal photoemission, the conduction edges of insulators other than silica lay 0.5 eV too low on silicon, on average, and 0.5 eV too high on germanium. Barriers for holes were 0.7 eV too high on average, and Al₂O₃'s and HfO₂'s on silicon 0.9 to 2.3 eV too high. Nine of the alloy channels weren't compared, SiGe among them. The channel's gap, which the barrier for electrons subtracts, is unchecked, as are the density, the permittivity and the bonds.", "properties": {}}, "caveats": ["The potential feels no long-range field, and it sets where the ions near the interface end up, and so the interface's dipole. Melting eight pairs again in r²SCAN moved their mean barriers by up to 0.7 eV, and the standard errors leave that out.", "A stack has a gap if r²SCAN gives it over 0.3 eV at its one k-point. The others are averaged in, and the mean is unsound if they are the majority.", "By our own rule, a cell is partly crystallised if its cations' strongest Bragg peak is over half a perfect crystal's. Glassy ones have 0.15 to 0.4 of it, and some lie between.", "The hybrid's gaps of these glasses can miss those of real films by about 2 eV either way. Silica's is 9.9 eV against a measured 8.9 (Afanas'ev and Stesmans, 2000)."], "this_stack": {"electron_barrier_ev": 2.609, "hole_barrier_ev": 5.119, "r2scan_gap_at_one_k_point_ev": 1.087}, "mean_of_all_stacks": {"electron_barrier_ev": 2.719, "hole_barrier_ev": 5.01, "percent_with_a_gap": 90.0}, "partly_crystallised": false, "strongest_bragg_peak_of_the_cations": 0.196, "mean_atom_of_the_channel_faces": {"bonds_to_insulator_anions": 1.875, "bonds_to_insulator_cations": 0.0, "bonds_along_the_face": 0.0, "share_with_under_four_bonds": 0.125}, "largest_force_left_ev_angstrom": 0.088, "quench_ps": 13.8, "structure_from_learned_potential": {"lattice_angstrom": [[12.272, 0.0, 0.0], [0.0, 12.272, 0.0], [0.0, 0.0, 33.828]], "sites_fractional": [["Ga", 0.9939, 0.0095, 0.4476], ["Ga", 0.1906, 0.1904, 0.4577], ["Ga", 0.9516, 0.4761, 0.4582], ["Ga", 0.2871, 0.7902, 0.442], ["Ga", 0.4735, 0.9765, 0.4569], ["Ga", 0.7533, 0.2729, 0.4502], ["Ga", 0.483, 0.4848, 0.4514], ["Ga", 0.7817, 0.797, 0.4507], ["Sb", 0.109, 0.3663, 0.4156], ["Sb", 0.3652, 0.1235, 0.4124], ["Sb", 0.1181, 0.8753, 0.4062], ["Sb", 0.3739, 0.6228, 0.4069], ["Sb", 0.6226, 0.3835, 0.4052], ["Sb", 0.869, 0.1343, 0.4053], ["Sb", 0.6203, 0.8816, 0.4086], ["Sb", 0.8701, 0.6284, 0.4099], ["Ga", 0.001, 0.2524, 0.3625], ["Ga", 0.2518, 0.0012, 0.3632], ["Ga", 0.999, 0.7452, 0.3624], ["Ga", 0.2397, 0.4933, 0.3659], ["Ga", 0.4949, 0.2464, 0.365], ["Ga", 0.7476, 0.0013, 0.3625], ["Ga", 0.5026, 0.7485, 0.3629], ["Ga", 0.7499, 0.5045, 0.3619], ["Sb", 0.125, 0.125, 0.3174], ["Sb", 0.375, 0.375, 0.3174], ["Sb", 0.125, 0.625, 0.3174], ["Sb", 0.375, 0.875, 0.3174], ["Sb", 0.625, 0.125, 0.3174], ["Sb", 0.875, 0.375, 0.3174], ["Sb", 0.625, 0.625, 0.3174], ["Sb", 0.875, 0.875, 0.3174], ["Ga", 0.0, 0.0, 0.2721], ["Ga", 0.25, 0.25, 0.2721], ["Ga", 0.0, 0.5, 0.2721], ["Ga", 0.25, 0.75, 0.2721], ["Ga", 0.5, 0.0, 0.2721], ["Ga", 0.75, 0.25, 0.2721], ["Ga", 0.5, 0.5, 0.2721], ["Ga", 0.75, 0.75, 0.2721], ["Sb", 0.125, 0.375, 0.2267], ["Sb", 0.375, 0.125, 0.2267], ["Sb", 0.125, 0.875, 0.2267], ["Sb", 0.375, 0.625, 0.2267], ["Sb", 0.625, 0.375, 0.2267], ["Sb", 0.875, 0.125, 0.2267], ["Sb", 0.625, 0.875, 0.2267], ["Sb", 0.875, 0.625, 0.2267], ["Ga", 0.0, 0.25, 0.1814], ["Ga", 0.25, 0.0, 0.1814], ["Ga", 0.0, 0.75, 0.1814], ["Ga", 0.25, 0.5, 0.1814], ["Ga", 0.5, 0.25, 0.1814], ["Ga", 0.75, 0.0, 0.1814], ["Ga", 0.5, 0.75, 0.1814], ["Ga", 0.75, 0.5, 0.1814], ["Sb", 0.125, 0.125, 0.136], ["Sb", 0.375, 0.375, 0.136], ["Sb", 0.125, 0.625, 0.136], ["Sb", 0.375, 0.875, 0.136], ["Sb", 0.625, 0.125, 0.136], ["Sb", 0.875, 0.375, 0.136], ["Sb", 0.625, 0.625, 0.136], ["Sb", 0.875, 0.875, 0.136], ["Ga", 0.9997, 0.0001, 0.0899], ["Ga", 0.2529, 0.2488, 0.0901], ["Ga", 0.9975, 0.5012, 0.0892], ["Ga", 0.2519, 0.7505, 0.0932], ["Ga", 0.4976, 0.0002, 0.0892], ["Ga", 0.7661, 0.2379, 0.0909], ["Ga", 0.5049, 0.4966, 0.0894], ["Ga", 0.7543, 0.7437, 0.09], ["Sb", 0.1296, 0.3771, 0.0454], ["Sb", 0.3657, 0.1205, 0.0427], ["Sb", 0.1404, 0.8805, 0.0472], ["Sb", 0.3836, 0.6406, 0.0495], ["Sb", 0.6392, 0.3617, 0.0485], ["Sb", 0.8934, 0.1264, 0.0409], ["Sb", 0.6267, 0.869, 0.0478], ["Sb", 0.871, 0.6152, 0.0399], ["Ga", 0.0441, 0.2524, 0.9896], ["Ga", 0.2704, 0.9725, 0.992], ["Ga", 0.9861, 0.7795, 0.0109], ["Ga", 0.2507, 0.5229, 0.0088], ["Ga", 0.5317, 0.2137, 0.0074], ["Ga", 0.7299, 0.0161, 0.007], ["Ga", 0.4754, 0.7859, 0.0006], ["Ga", 0.7414, 0.4768, 0.9932], ["O", 0.7347, 0.1642, 0.7327], ["O", 0.8626, 0.3561, 0.5569], ["O", 0.1788, 0.65, 0.5262], ["O", 0.8679, 0.2899, 0.6321], ["Si", 0.4254, 0.0605, 0.726], ["Si", 0.7615, 0.5482, 0.6876], ["O", 0.3956, 0.9015, 0.9893], ["O", 0.855, 0.6117, 0.7118], ["Si", 0.1095, 0.8337, 0.8413], ["O", 0.5544, 0.1674, 0.5412], ["O", 0.7656, 0.5475, 0.5333], ["Si", 0.6312, 0.2168, 0.7091], ["O", 0.5536, 0.9487, 0.839], ["O", 0.8306, 0.9634, 0.7576], ["O", 0.6781, 0.2392, 0.6648], ["O", 0.1959, 0.3908, 0.6494], ["O", 0.1123, 0.4348, 0.9157], ["O", 0.5078, 0.2865, 0.9595], ["Ta", 0.1955, 0.3045, 0.9032], ["O", 0.3184, 0.1324, 0.7363], ["O", 0.8701, 0.8065, 0.9177], ["O", 0.3441, 0.8553, 0.6312], ["O", 0.6393, 0.5563, 0.7052], ["O", 0.5688, 0.9544, 0.9188], ["Si", 0.7272, 0.0336, 0.741], ["O", 0.7459, 0.5943, 0.7755], ["O", 0.5637, 0.9271, 0.6401], ["Ta", 0.4898, 0.8696, 0.8828], ["Si", 0.6953, 0.9412, 0.6511], ["Si", 0.5952, 0.6271, 0.9486], ["O", 0.5179, 0.1601, 0.8987], ["O", 0.312, 0.2109, 0.8801], ["Si", 0.2076, 0.6133, 0.8378], ["O", 0.5244, 0.5276, 0.9273], ["O", 0.8667, 0.6324, 0.8736], ["Ta", 0.636, 0.0976, 0.9266], ["O", 0.2554, 0.2498, 0.5005], ["O", 0.784, 0.7209, 0.5825], ["O", 0.6984, 0.9832, 0.697], ["O", 0.4707, 0.7797, 0.6864], ["O", 0.3865, 0.37, 0.4542], ["O", 0.1394, 0.4752, 0.7394], ["O", 0.7618, 0.6072, 0.6449], ["O", 0.5267, 0.1353, 0.7118], ["Si", 0.449, 0.8889, 0.6601], ["O", 0.7869, 0.764, 0.511], ["Si", 0.8655, 0.6245, 0.7591], ["O", 0.7589, 0.0127, 0.6167], ["O", 0.6518, 0.5617, 0.8393], ["O", 0.8238, 0.3912, 0.4823], ["O", 0.7941, 0.4201, 0.6858], ["O", 0.141, 0.2288, 0.9461], ["O", 0.7258, 0.2166, 0.946], ["O", 0.5983, 0.6862, 0.5422], ["Si", 0.8103, 0.721, 0.6296], ["O", 0.1953, 0.6087, 0.8848], ["O", 0.3224, 0.3977, 0.9112], ["Si", 0.924, 0.2793, 0.5895], ["O", 0.4651, 0.1324, 0.8242], ["O", 0.5703, 0.9948, 0.4968], ["O", 0.3594, 0.3826, 0.7159], ["O", 0.3933, 0.8273, 0.8325], ["Si", 0.4149, 0.1358, 0.8694], ["Si", 0.5286, 0.0277, 0.8026], ["O", 0.8554, 0.9902, 0.8381], ["O", 0.5232, 0.3128, 0.5959], ["O", 0.9444, 0.8947, 0.9807], ["O", 0.5484, 0.4884, 0.7722], ["O", 0.9546, 0.5381, 0.7747], ["Si", 0.3361, 0.3518, 0.498], ["Si", 0.5067, 0.5862, 0.5426], ["O", 0.0362, 0.3447, 0.7884], ["O", 0.3987, 0.982, 0.6889], ["O", 0.973, 0.0197, 0.665], ["Si", 0.3759, 0.7092, 0.7081], ["O", 0.3506, 0.8321, 0.9072], ["O", 0.3719, 0.4394, 0.9927], ["O", 0.1835, 0.7368, 0.8212], ["O", 0.1342, 0.522, 0.8164], ["Si", 0.5439, 0.2949, 0.5493], ["Si", 0.7743, 0.4143, 0.5284], ["O", 0.1515, 0.1655, 0.7879], ["O", 0.738, 0.0628, 0.541], ["O", 0.2047, 0.4914, 0.5804], ["O", 0.5066, 0.448, 0.6576], ["Si", 0.8248, 0.0422, 0.5758], ["O", 0.9417, 0.7252, 0.6364], ["Ta", 0.438, 0.4129, 0.946], ["Si", 0.1322, 0.5641, 0.9244], ["Si", 0.2312, 0.7995, 0.648], ["O", 0.9006, 0.7458, 0.77], ["O", 0.5515, 0.6912, 0.7897], ["O", 0.3708, 0.0123, 0.8801], ["O", 0.267, 0.7099, 0.6808], ["O", 0.5751, 0.7487, 0.8728], ["O", 0.0286, 0.7708, 0.8705], ["O", 0.9386, 0.0179, 0.913], ["O", 0.1516, 0.7349, 0.6176], ["Si", 0.0462, 0.6537, 0.5266], ["O", 0.046, 0.3369, 0.5946], ["O", 0.5227, 0.5345, 0.4996], ["O", 0.1803, 0.9196, 0.8668], ["Si", 0.8955, 0.8518, 0.5195], ["O", 0.0045, 0.7783, 0.5171], ["Si", 0.6362, 0.098, 0.5134], ["O", 0.6798, 0.1733, 0.4779], ["O", 0.7632, 0.9804, 0.9529], ["O", 0.7007, 0.65, 0.9211], ["Si", 0.729, 0.6723, 0.5434], ["Ta", 0.7167, 0.6779, 0.8662], ["O", 0.4128, 0.5884, 0.7179], ["O", 0.6053, 0.0918, 0.9859], ["O", 0.6557, 0.3573, 0.533], ["Si", 0.8796, 0.9235, 0.9408], ["O", 0.9958, 0.5629, 0.4984], ["Ta", 0.403, 0.7179, 0.7987], ["Ta", 0.8805, 0.1106, 0.873], ["O", 0.7523, 0.8224, 0.6504], ["Si", 0.1897, 0.1425, 0.7433], ["O", 0.0057, 0.6338, 0.5712], ["Si", 0.9463, 0.7088, 0.8993], ["Ta", 0.5152, 0.4661, 0.7154], ["Si", 0.8241, 0.3037, 0.9383], ["O", 0.4362, 0.3413, 0.5286], ["O", 0.0316, 0.8892, 0.8083], ["O", 0.5417, 0.5195, 0.5821], ["O", 0.0901, 0.0927, 0.4737], ["O", 0.2714, 0.4648, 0.5083], ["O", 0.966, 0.1681, 0.8295], ["O", 0.6939, 0.4114, 0.6189], ["Si", 0.0644, 0.4712, 0.7804], ["O", 0.4482, 0.9916, 0.7661], ["O", 0.9188, 0.304, 0.9711], ["O", 0.5202, 0.733, 0.953], ["Si", 0.2603, 0.5545, 0.5427], ["O", 0.8781, 0.2561, 0.897], ["O", 0.5867, 0.3312, 0.7247], ["O", 0.0187, 0.6361, 0.9297], ["Si", 0.6245, 0.5775, 0.7921], ["O", 0.7293, 0.1001, 0.8815], ["O", 0.6346, 0.5815, 0.9906], ["O", 0.2217, 0.9884, 0.9408], ["O", 0.1279, 0.0373, 0.7247], ["O", 0.1248, 0.2841, 0.8547], ["Si", 0.0782, 0.9857, 0.685], ["O", 0.0568, 0.5369, 0.6338], ["O", 0.1568, 0.2492, 0.7164], ["O", 0.7708, 0.7911, 0.8314], ["Si", 0.1217, 0.4362, 0.6122], ["Si", 0.5624, 0.4269, 0.6154], ["O", 0.3767, 0.8703, 0.47], ["O", 0.9077, 0.1488, 0.5781], ["Si", 0.7582, 0.3372, 0.6509], ["O", 0.3774, 0.6138, 0.5503], ["O", 0.8901, 0.9329, 0.557], ["O", 0.7699, 0.424, 0.9436], ["O", 0.6427, 0.0328, 0.7782], ["Si", 0.2717, 0.9372, 0.9013], ["O", 0.3441, 0.7655, 0.7505], ["Ta", 0.2166, 0.3839, 0.7044], ["O", 0.1604, 0.8951, 0.6693], ["O", 0.8852, 0.9094, 0.4752], ["Si", 0.0411, 0.6597, 0.6161], ["Si", 0.0678, 0.2392, 0.8148], ["O", 0.202, 0.5843, 0.9633], ["Ta", 0.8753, 0.8769, 0.8014], ["O", 0.3334, 0.5966, 0.8225]]}, "structure_after_r2scan": {"lattice_angstrom": [[12.272, 0.0, 0.0], [0.0, 12.272, 0.0], [0.0, 0.0, 33.828]], "sites_fractional": [["Ga", 0.9919, 0.0115, 0.4476], ["Ga", 0.1852, 0.1924, 0.4587], ["Ga", 0.9479, 0.481, 0.4572], ["Ga", 0.2856, 0.7922, 0.4432], ["Ga", 0.4733, 0.976, 0.4559], ["Ga", 0.7561, 0.2706, 0.4501], ["Ga", 0.4796, 0.4872, 0.4515], ["Ga", 0.7749, 0.7978, 0.4493], ["Sb", 0.1046, 0.3671, 0.4161], ["Sb", 0.3601, 0.124, 0.4139], ["Sb", 0.1163, 0.8751, 0.4074], ["Sb", 0.3706, 0.6246, 0.4074], ["Sb", 0.6188, 0.3803, 0.4071], ["Sb", 0.8687, 0.1352, 0.4044], ["Sb", 0.6166, 0.8825, 0.407], ["Sb", 0.8649, 0.6303, 0.4094], ["Ga", 0.0017, 0.2534, 0.3618], ["Ga", 0.2512, 0.0008, 0.3635], ["Ga", 0.9984, 0.7448, 0.3624], ["Ga", 0.2382, 0.4925, 0.366], ["Ga", 0.4915, 0.2442, 0.3653], ["Ga", 0.7475, 0.001, 0.3618], ["Ga", 0.5005, 0.7464, 0.3623], ["Ga", 0.746, 0.501, 0.3622], ["Sb", 0.125, 0.125, 0.3174], ["Sb", 0.375, 0.375, 0.3174], ["Sb", 0.125, 0.625, 0.3174], ["Sb", 0.375, 0.875, 0.3174], ["Sb", 0.625, 0.125, 0.3174], ["Sb", 0.875, 0.375, 0.3174], ["Sb", 0.625, 0.625, 0.3174], ["Sb", 0.875, 0.875, 0.3174], ["Ga", 0.0, 0.0, 0.2721], ["Ga", 0.25, 0.25, 0.2721], ["Ga", 0.0, 0.5, 0.2721], ["Ga", 0.25, 0.75, 0.2721], ["Ga", 0.5, 0.0, 0.2721], ["Ga", 0.75, 0.25, 0.2721], ["Ga", 0.5, 0.5, 0.2721], ["Ga", 0.75, 0.75, 0.2721], ["Sb", 0.125, 0.375, 0.2267], ["Sb", 0.375, 0.125, 0.2267], ["Sb", 0.125, 0.875, 0.2267], ["Sb", 0.375, 0.625, 0.2267], ["Sb", 0.625, 0.375, 0.2267], ["Sb", 0.875, 0.125, 0.2267], ["Sb", 0.625, 0.875, 0.2267], ["Sb", 0.875, 0.625, 0.2267], ["Ga", 0.0, 0.25, 0.1814], ["Ga", 0.25, 0.0, 0.1814], ["Ga", 0.0, 0.75, 0.1814], ["Ga", 0.25, 0.5, 0.1814], ["Ga", 0.5, 0.25, 0.1814], ["Ga", 0.75, 0.0, 0.1814], ["Ga", 0.5, 0.75, 0.1814], ["Ga", 0.75, 0.5, 0.1814], ["Sb", 0.125, 0.125, 0.136], ["Sb", 0.375, 0.375, 0.136], ["Sb", 0.125, 0.625, 0.136], ["Sb", 0.375, 0.875, 0.136], ["Sb", 0.625, 0.125, 0.136], ["Sb", 0.875, 0.375, 0.136], ["Sb", 0.625, 0.625, 0.136], ["Sb", 0.875, 0.875, 0.136], ["Ga", 0.0006, 0.9993, 0.0902], ["Ga", 0.2526, 0.2496, 0.0899], ["Ga", 0.9974, 0.5007, 0.089], ["Ga", 0.2532, 0.7493, 0.0932], ["Ga", 0.496, 0.0008, 0.0894], ["Ga", 0.7649, 0.2403, 0.0905], ["Ga", 0.5044, 0.4968, 0.0891], ["Ga", 0.7538, 0.743, 0.0898], ["Sb", 0.1283, 0.3768, 0.0448], ["Sb", 0.3639, 0.12, 0.0418], ["Sb", 0.1402, 0.8795, 0.0471], ["Sb", 0.384, 0.6406, 0.048], ["Sb", 0.6377, 0.3629, 0.047], ["Sb", 0.8926, 0.1243, 0.0406], ["Sb", 0.6238, 0.868, 0.0475], ["Sb", 0.8683, 0.6126, 0.039], ["Ga", 0.0365, 0.2485, 0.9912], ["Ga", 0.2673, 0.971, 0.9918], ["Ga", 0.9813, 0.7805, 0.0134], ["Ga", 0.2488, 0.5222, 0.0081], ["Ga", 0.5291, 0.2149, 0.0066], ["Ga", 0.7278, 0.0155, 0.0077], ["Ga", 0.4738, 0.7876, 0.9994], ["Ga", 0.7377, 0.4795, 0.9916], ["O", 0.729, 0.1572, 0.7333], ["O", 0.8507, 0.3539, 0.5569], ["O", 0.1721, 0.6556, 0.5274], ["O", 0.8629, 0.2874, 0.6323], ["Si", 0.4213, 0.0505, 0.7274], ["Si", 0.7537, 0.5429, 0.6865], ["O", 0.3953, 0.905, 0.9889], ["O", 0.8446, 0.609, 0.7113], ["Si", 0.1052, 0.8283, 0.8388], ["O", 0.5356, 0.1785, 0.5277], ["O", 0.7598, 0.5476, 0.5337], ["Si", 0.6255, 0.2097, 0.7097], ["O", 0.5489, 0.9404, 0.8407], ["O", 0.8254, 0.9602, 0.7613], ["O", 0.6735, 0.2322, 0.6655], ["O", 0.1893, 0.3834, 0.6475], ["O", 0.1067, 0.4296, 0.9136], ["O", 0.5063, 0.2874, 0.9586], ["Ta", 0.1886, 0.2967, 0.9036], ["O", 0.3129, 0.1197, 0.7383], ["O", 0.8742, 0.8053, 0.9196], ["O", 0.3415, 0.8504, 0.631], ["O", 0.63, 0.5492, 0.7031], ["O", 0.5667, 0.9468, 0.9193], ["Si", 0.722, 0.0274, 0.7431], ["O", 0.7422, 0.5793, 0.7752], ["O", 0.5616, 0.9211, 0.6418], ["Ta", 0.485, 0.8602, 0.8849], ["Si", 0.6929, 0.933, 0.6537], ["Si", 0.5889, 0.6272, 0.9468], ["O", 0.5142, 0.1505, 0.8999], ["O", 0.3073, 0.2018, 0.8812], ["Si", 0.2053, 0.6069, 0.8358], ["O", 0.5153, 0.5307, 0.9257], ["O", 0.8601, 0.6291, 0.8742], ["Ta", 0.6347, 0.0902, 0.9273], ["O", 0.2484, 0.2552, 0.5014], ["O", 0.7803, 0.7208, 0.5827], ["O", 0.6922, 0.9718, 0.7002], ["O", 0.4662, 0.7703, 0.6857], ["O", 0.385, 0.3704, 0.4551], ["O", 0.135, 0.4636, 0.7377], ["O", 0.7582, 0.5999, 0.6436], ["O", 0.5207, 0.1287, 0.7134], ["Si", 0.4461, 0.8813, 0.6602], ["O", 0.7773, 0.7626, 0.511], ["Si", 0.86, 0.6162, 0.7585], ["O", 0.7592, 0.007, 0.6213], ["O", 0.6453, 0.5503, 0.8387], ["O", 0.8218, 0.3945, 0.4818], ["O", 0.7868, 0.4146, 0.6863], ["O", 0.1359, 0.2262, 0.9476], ["O", 0.7241, 0.2113, 0.9458], ["O", 0.5913, 0.6838, 0.5459], ["Si", 0.8063, 0.7156, 0.6296], ["O", 0.1933, 0.6022, 0.8828], ["O", 0.3155, 0.389, 0.912], ["Si", 0.9143, 0.2776, 0.5887], ["O", 0.4597, 0.1239, 0.8256], ["O", 0.5782, 0.9963, 0.4932], ["O", 0.3544, 0.3727, 0.7154], ["O", 0.3899, 0.8185, 0.8331], ["Si", 0.4103, 0.1273, 0.8709], ["Si", 0.5243, 0.0199, 0.8045], ["O", 0.8654, 0.9728, 0.8433], ["O", 0.5247, 0.3015, 0.5924], ["O", 0.9366, 0.8968, 0.984], ["O", 0.5387, 0.4843, 0.7707], ["O", 0.9511, 0.5293, 0.7722], ["Si", 0.3271, 0.3581, 0.4976], ["Si", 0.4997, 0.584, 0.5436], ["O", 0.0322, 0.3382, 0.7889], ["O", 0.3962, 0.9717, 0.6904], ["O", 0.9484, 0.9848, 0.6747], ["Si", 0.3696, 0.7025, 0.7073], ["O", 0.3438, 0.8227, 0.9077], ["O", 0.3711, 0.4397, 0.9919], ["O", 0.1786, 0.7299, 0.8199], ["O", 0.1318, 0.5162, 0.814], ["Si", 0.5339, 0.2997, 0.5446], ["Si", 0.7679, 0.4151, 0.5268], ["O", 0.1421, 0.1563, 0.7874], ["O", 0.7056, 0.0673, 0.5514], ["O", 0.1974, 0.488, 0.5786], ["O", 0.4995, 0.431, 0.6565], ["Si", 0.8099, 0.0414, 0.5781], ["O", 0.9376, 0.7198, 0.6367], ["Ta", 0.4338, 0.4118, 0.945], ["Si", 0.1296, 0.5584, 0.9223], ["Si", 0.2266, 0.7974, 0.647], ["O", 0.895, 0.7358, 0.7718], ["O", 0.5534, 0.6852, 0.7894], ["O", 0.367, 0.0029, 0.8815], ["O", 0.2582, 0.7119, 0.6817], ["O", 0.5687, 0.7392, 0.8716], ["O", 0.0149, 0.7693, 0.8658], ["O", 0.9364, 0.0203, 0.9162], ["O", 0.1476, 0.7296, 0.6174], ["Si", 0.0392, 0.657, 0.5267], ["O", 0.0372, 0.3344, 0.5932], ["O", 0.5184, 0.539, 0.4998], ["O", 0.1761, 0.911, 0.8658], ["Si", 0.8833, 0.8524, 0.5189], ["O", 0.9942, 0.7816, 0.5197], ["Si", 0.6348, 0.1006, 0.5128], ["O", 0.7159, 0.1674, 0.4846], ["O", 0.7586, 0.9766, 0.9533], ["O", 0.6971, 0.6485, 0.9204], ["Si", 0.7223, 0.672, 0.5439], ["Ta", 0.7099, 0.6696, 0.8649], ["O", 0.4023, 0.5786, 0.7141], ["O", 0.6017, 0.0898, 0.9859], ["O", 0.6472, 0.3614, 0.5299], ["Si", 0.878, 0.9227, 0.9425], ["O", 0.9917, 0.5679, 0.4976], ["Ta", 0.4046, 0.7114, 0.7987], ["Ta", 0.8777, 0.1061, 0.8741], ["O", 0.7467, 0.8129, 0.6524], ["Si", 0.1837, 0.1327, 0.7432], ["O", 0.9999, 0.6297, 0.5711], ["Si", 0.9421, 0.7069, 0.8981], ["Ta", 0.5069, 0.4576, 0.7136], ["Si", 0.8206, 0.3009, 0.9385], ["O", 0.4219, 0.3563, 0.5312], ["O", 0.0331, 0.8851, 0.8045], ["O", 0.5325, 0.5125, 0.5827], ["O", 0.0842, 0.0952, 0.4753], ["O", 0.2609, 0.4724, 0.5054], ["O", 0.9529, 0.1629, 0.8276], ["O", 0.6874, 0.4049, 0.6192], ["Si", 0.061, 0.463, 0.7787], ["O", 0.4467, 0.9816, 0.7674], ["O", 0.9139, 0.3053, 0.9718], ["O", 0.5175, 0.7368, 0.9507], ["Si", 0.2522, 0.5566, 0.5416], ["O", 0.877, 0.2512, 0.8978], ["O", 0.5821, 0.3251, 0.725], ["O", 0.019, 0.6341, 0.9268], ["Si", 0.62, 0.5677, 0.7914], ["O", 0.7273, 0.0937, 0.881], ["O", 0.6271, 0.5812, 0.989], ["O", 0.2138, 0.978, 0.9405], ["O", 0.1216, 0.0293, 0.724], ["O", 0.1167, 0.2678, 0.8554], ["Si", 0.0658, 0.9693, 0.6872], ["O", 0.0528, 0.5324, 0.6333], ["O", 0.1552, 0.2392, 0.7155], ["O", 0.7644, 0.7846, 0.8314], ["Si", 0.1156, 0.4322, 0.6105], ["Si", 0.5562, 0.4156, 0.6138], ["O", 0.3753, 0.873, 0.4708], ["O", 0.8958, 0.1464, 0.5786], ["Si", 0.752, 0.3314, 0.6512], ["O", 0.3703, 0.6114, 0.5513], ["O", 0.8709, 0.9366, 0.5554], ["O", 0.7638, 0.4206, 0.9425], ["O", 0.6387, 0.0306, 0.7807], ["Si", 0.2655, 0.9281, 0.9011], ["O", 0.3439, 0.7563, 0.7505], ["Ta", 0.2123, 0.3739, 0.7024], ["O", 0.1555, 0.8965, 0.666], ["O", 0.877, 0.9076, 0.4744], ["Si", 0.0364, 0.6553, 0.6157], ["Si", 0.0594, 0.2302, 0.8147], ["O", 0.1986, 0.5778, 0.9616], ["Ta", 0.8744, 0.8695, 0.8029], ["O", 0.3315, 0.5902, 0.821]]}, "definitions": "The barrier for holes is the channel's valence edge less the insulator's, and that for electrons is the insulator's conduction edge less the channel's. By our own rule, the glass's valence edge passes over one filled level for every 20 anions, which in oxides usually puts it 0.2 to 0.7 eV under the highest, and with nitrogen can put it further. Its conduction edge passes over up to as many empty levels that are spread over fewer than ten atoms.", "run_times": ["r²SCAN and HSE06 on the channel's crystal in our DFT code (8 atoms): 64 s on 16 vCPUs (AMD EPYC).", "melt, quench and vibrations of the glass with PET-MAD, 6 runs (124 atoms): 1,035 to 2,204 s each on 4 vCPUs (AMD EPYC, Intel Xeon).", "r²SCAN relaxation of the glass in our DFT code, 6 runs (124 atoms): 179 to 843 s each on 16 vCPUs (AMD EPYC).", "levels of the glass in our DFT code, once with HSE06 and twice with dielectric-dependent PBE0, 6 runs (124 atoms): 319 to 1,192 s each on 16 vCPUs (AMD EPYC, Intel Xeon).", "melt and quench of the insulator on the channel with PET-MAD, 10 runs (255 atoms): 961 to 4,937 s each on 16 vCPUs (AMD EPYC, Intel Xeon).", "r²SCAN relaxation of the stack in our DFT code, 10 runs (255 atoms): 377 to 817 s each on 16 vCPUs (AMD EPYC, Intel Xeon)."]}